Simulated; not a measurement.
{"formula": "AgBiCr2O8", "space_group": "I-4", "property": "Pockels effect", "method": {"name": "r²SCAN perturbation theory for χ⁽²⁾, the Raman tensors, the Born charges and the vibrations at Γ, in a clamped cell at 0 K and at low optical frequency", "program": "The DFT code, with our own scripts for combining those by Veithen, Gonze and Ghosez's formula", "known_error": "In our tests of χ⁽²⁾, from which the electrons' part follows, on 17 crystals with gaps over 1.5 eV in r²SCAN, a main entry was typically 15% from the one measured with infrared light and at worst 3 times it, in NaNO₂, and small entries were far rougher."}, "notes": ["The electrons' response keeps r²SCAN's own gap, which is about 1.6 eV on its k-mesh, though a mesh can miss the band edges. The electrons' part of r doesn't rest on the vibrations, and is given for its own best directions.", "The tests that give the known error had no compound of Bi.", "The values leave out spin–orbit coupling.", "The remaining notes are on the crystal's structure and ground state.", "The gap in r²SCAN is typically 20 to 30% too narrow, by our tests.", "With spin–orbit coupling a gap in r²SCAN is usually too narrow, so it needn't be nearer the real one than the gap without."], "values": {"largest_r_pm_per_V": null, "largest_n3r_pm_per_V": null, "largest_n3r_over_the_permittivity_along_the_field_pm_per_V": null, "largest_electrons_part_pm_per_V": 2.29, "refractive_indices_for_light_polarised": {"across c": 2.668, "along c": 2.488}}, "structure": {"cell": {"a": 5.069, "c": 11.626}, "sites": [["Ag", "2a", 0, 0, 0], ["Bi", "2c", 0, 0.5, 0.25], ["Cr", "2b", 0, 0, 0.5], ["Cr", "2d", 0, 0.5, 0.75], ["O", "8g", 0.1232, 0.2398, 0.4201], ["O", "8g", 0.1295, 0.7435, 0.8259]], "relaxed_in": "r²SCAN", "starting_structure": "a measured one from the Crystallography Open Database"}, "ground_state": {"method": "r²SCAN", "program": "dft", "energy_above_hull_meV_per_atom": 0, "magnetic_order": "none"}, "notes_on_the_results": {"notes": ["No r is given. A vibration at Γ is imaginary, at 24i cm⁻¹, so in r²SCAN the crystal would distort, unless zero-point motion or heat holds it. The ions' response is given only at a minimum. That vibration's kinetic energy is 52% Bi, 29% O and 19% Cr. Moving the atoms along the vibration at 24i cm⁻¹ would lower the space group to C2."]}, "run_times": {"this_property": ["r²SCAN DFPT Raman tensors and χ⁽²⁾ with their ground state (12 atoms, 5×5×5 k-mesh, further k-points of its own for the field's response): 57 s on 16 vCPUs (AMD EPYC).", "r²SCAN DFPT Γ-point phonons, permittivity and Born charges with their ground state (12 atoms, 128 k-points, further k-points of its own for the field's response): 30 s on 16 vCPUs (AMD EPYC).", "r²SCAN DFPT Γ-point phonons with their ground state (12 atoms, 432 k-points): 62 s on 16 vCPUs (AMD EPYC).", "Together these used 40 vCPU-minutes."]}}